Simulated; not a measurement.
{"formula": "Na6ZnBr8", "space_group": "Fm-3m", "property": "band gap", "method": {"name": "HSE06, without phonons or spin–orbit coupling, but for the values that name the coupling", "program": "dft"}, "values": {"band_gap_eV": 4.75, "gap_type": "direct", "valence_top_at": "Γ", "conduction_bottom_at": "Γ", "least_direct_gap_eV": 4.75, "band_gap_with_spin_orbit_eV": 4.66}, "structure": {"cell": {"a": 11.682}, "sites": [["Na", "24d", 0, 0.25, 0.25], ["Zn", "4a", 0, 0, 0], ["Br", "8c", 0.25, 0.25, 0.25], ["Br", "24e", 0.2275, 0, 0]], "relaxed_in": "r²SCAN+rVV10", "starting_structure": "a calculated one, made by putting other elements into a structure from the Materials Project or the Crystallography Open Database and relaxing it with the learned potential PET-OMat"}, "ground_state": {"method": "r²SCAN+rVV10", "program": "dft", "energy_above_hull_meV_per_atom": 21, "band_gap_eV": 4.0, "magnetic_order": "none"}, "notes_on_the_results": {"notes": ["The gap with spin–orbit coupling is HSE06's, less the 0.09 eV that the coupling takes from the gap in r²SCAN on this structure."], "on_the_method": {"known_error": "In our tests on ten ionic halides to which it gave 4 to 6 eV, HSE06 was 1.1 to 2.6 eV narrower than the measured band gap."}}, "run_times": {"this_property": ["HSE06 single point with band energies (15 atoms, 16 k-points, bands at 2 k-points): 12 s on 16 vCPUs (AMD EPYC).", "r²SCAN single point (15 atoms, 3×3×3 k-mesh): 3 s on 4 vCPUs (Intel Xeon 6975P-C).", "r²SCAN single point (15 atoms, 5×5×5 k-mesh): 14 s on 4 vCPUs (Intel Xeon).", "r²SCAN single point with band energies, 2 runs (15 atoms, 3×3×3 k-mesh): 9 s (bands at 22 k-points) and 9 s (bands at 2 k-points) on 4 vCPUs (Intel Xeon).", "r²SCAN+SOC single point with band energies (15 atoms, 3×3×3 k-mesh, with a search for the band edges over many further k-points): 13 s on 16 vCPUs (Intel Xeon).", "Together these used 9.0 vCPU-minutes.", "Of these, the runs added for a study of the band edges with spin–orbit coupling (methods run: r²SCAN, r²SCAN+SOC) used 5.8 vCPU-minutes.", "A calculation may also rest on runs that weren't added for it."]}}